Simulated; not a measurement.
{"formula": "Na3Ce2AcTe6", "space_group": "C2/m", "property": "relaxed structure and formation energy", "method": {"name": "r²SCAN+rVV10", "program": "dft", "known_error": "On compounds with a large volume per atom in our tests, it missed measured formation enthalpies by 0.06 eV per atom and volumes by 1.7% on average."}, "notes": ["A learned potential took the relaxation's first steps, and DFT finished it. No distortion of lower symmetry was looked for, except any that an order of spins or orbitals brings, so the crystal may be unstable against one.", "The values with spin–orbit coupling rest on a further run, with no atom moved and the spins started along c. All the others leave it out.", "The hull is built from a list of measured and predicted phases of these elements, in the same method. Most of those were relaxed by a learned potential and then loosely by DFT, which in a few left the potential's cell as it was.", "A label such as Na1 counts that element's sites, in the structure's order.", "The formation energy is relative to bcc Na, fcc Ce, fcc Ac and trigonal Te.", "Our list of phases has no other structure of this formula, so none was compared.", "r²SCAN leaves the 4f electron of trivalent Ce at the Fermi level, which can make an insulator a metal. A partly filled 4f shell has several states in r²SCAN, and a calculation can end in one that is up to 0.1 eV per atom above the lowest.", "Actinium has no stable isotope, so this crystal is radioactive.", "r²SCAN+rVV10 can choose the wrong magnetic order, or give one to a crystal that really has none.", "The moment on Ce is the spin alone, without the orbital moment, which opposes the spin and is usually larger."], "caution": "Some of these results are doubtful; see the notes after them.", "values": {"formation_energy_eV_per_atom": -1.594, "energy_above_hull_meV_per_atom": 2, "cohesive_energy_eV_per_atom": 4.17, "band_gap_eV": 1.06, "gap_is_direct": true, "least_direct_gap_eV": 1.06, "density_g_per_cm3": 5.39, "volume_Å3_per_atom": 34.44, "magnetic_order": "antiferromagnetic", "kind_of_order_is_decided_in_this_method": true, "net_moment_μB_per_formula_unit": 0.0, "formation_energy_with_spin_orbit_eV_per_atom": -1.587, "band_gap_with_spin_orbit_eV": 1.0, "dimensions_of_bonding": 3, "is_polar": false, "nearest_neighbours_Å": {"Ce–Te": 3.2, "Na–Te": 3.21, "Ac–Te": 3.3}, "neighbours": {"Na1": "6 Te (2 at 3.21 and 4 at 3.30 Å) [NaTe₆ octahedron]", "Na2": "6 Te (2 at 3.23, 2 at 3.27 and 2 at 3.31 Å) [NaTe₆ octahedron]", "Ce": "6 Te (2 at 3.20 and 4 at 3.21 Å) [CeTe₆ octahedron]", "Ac": "6 Te (4 at 3.30 and 2 at 3.31 Å) [AcTe₆ octahedron]", "Te1": "3 Na (1 at 3.21 and 2 at 3.27 Å), 2 Ce at 3.21 Å and 1 Ac at 3.31 Å", "Te2": "2 Ce at 3.20 and 3.21 Å, 3 Na (1 at 3.23, 1 at 3.30 and 1 at 3.31 Å) and 1 Ac at 3.30 Å"}, "lowest_mixture_of_other_formulas": [{"formula": "NaCeTe2", "space_group": "Fd-3m", "share_of_atoms": 0.667, "formation_energy_eV_per_atom": -1.569, "structure_is_by_analogy": true}, {"formula": "NaAcTe2", "space_group": "R-3m", "share_of_atoms": 0.333, "formation_energy_eV_per_atom": -1.651, "structure_is_by_analogy": true}], "energy_above_that_mixture_meV_per_atom": 2}, "structure": {"cell": {"a": 8.025, "b": 13.903, "c": 7.88, "beta": 109.93}, "sites": [["Na", "2a", 0, 0, 0], ["Na", "4g", 0, 0.3356, 0], ["Ce", "4h", 0, 0.1669, 0.5], ["Ac", "2d", 0, 0.5, 0.5], ["Te", "4i", 0.2398, 0, 0.7473], ["Te", "8j", 0.2461, 0.1715, 0.2537]], "relaxed_in": "r²SCAN+rVV10", "before_relaxation": {"source": "a calculated one from the Alexandria database", "space_group": "C2/m", "cell": {"a": 8.058, "b": 13.962, "c": 7.98, "beta": 109.71}, "sites": [["Na", "2a", 0, 0, 0], ["Na", "4g", 0, 0.3357, 0], ["Ce", "4h", 0, 0.167, 0.5], ["Ac", "2d", 0, 0.5, 0.5], ["Te", "4i", 0.2376, 0, 0.7432], ["Te", "8j", 0.2472, 0.1717, 0.2577]]}}, "notes_on_the_results": {"notes": ["The lowest orders that were compared lie within 1 meV per magnetic atom of each other, so in this method the crystal would order only below about 10 K, if at all, unless other pairs of spins couple more strongly.", "Through its 6 Te, each Na shares edges with 6 Na, 4 Ce and 2 Ac, and corners with 4 Ce and 2 Ac. Through its 6 Te, Ce shares edges with 6 Na, 3 Ce and 3 Ac, and corners with 6 Na. Through its 6 Te, Ac shares edges with 6 Na and 6 Ce, and corners with 6 Na.", "The band gap is direct, at the zone-boundary point k = (0, 1, 0.5). The valence bands are as high at Γ, to within 0.01 eV. Here k is in the reciprocal axes of the conventional cell.", "Beside the open 4f shell of trivalent Ce, the gap in r²SCAN+rVV10 usually opens at the 4f levels, and one of this size was typically a third of HSE06's in our tests."]}, "run_times": {"relaxation_and_ground_state": ["The learned potential PET-MAD, first guess at the structure, which DFT may not use (12 atoms): 11 s on 4 vCPUs (AMD EPYC).", "r²SCAN+rVV10 single point, 2 runs (12 atoms): 1.7 min (60 k-points, light settings) and 2.5 min (3×3×3 k-mesh, spin-polarised) on 4 vCPUs (Intel Xeon).", "r²SCAN+rVV10 single point, 14 runs (spin-polarised): from 27 s (12 atoms, 60 k-points, light settings) to 2.4 min (12 atoms, 96 k-points) on 16 vCPUs (Intel Xeon), summing to 14 min.", "r²SCAN+rVV10 relaxation (12 atoms, 60 k-points, spin-polarised, 5 steps): 2.4 min on 16 vCPUs (Intel Xeon).", "r²SCAN+rVV10 single point with band energies, 3 runs (12 atoms, spin-polarised): from 64 s (20 k-points, bands at 10 k-points) to 3.8 min (96 k-points, bands at 81 k-points) on 16 vCPUs (Intel Xeon), summing to 8.5 min.", "r²SCAN+rVV10+SOC single point with band energies (12 atoms, 20 k-points, bands at 10 k-points): 7.9 min on 16 vCPUs (Intel Xeon).", "Together these used 9.0 vCPU-hours."]}}